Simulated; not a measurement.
{"material": "AlN with Mg on 18.8% of the cation sites and compensating vacancies on 6.25% of the N sites, stress-free", "series": ["AlN with 3n Mg on cation sites and n anion vacancies, in a cell of 48 formula units, stress-free: the number n changes", "Wurtzites with 9 Mg on cation sites and 3 anion vacancies, in a cell of 48 formula units, stress-free: the host changes", "AlN with 9 X on cation sites and 3 anion vacancies, in a cell of 48 formula units, stress-free: the element X changes"], "method": "Plane-wave PAW DFT in our DFT code, with static nuclei, in a neutral periodic cell of 48 formula units, Al39Mg9N45. Structures were searched with the learned potential PET-MAD, which also proposed the steps, and relaxed on r²SCAN+rVV10's forces at the k-point (¼, ¼, ¼). Values in r²SCAN, PBEsol and LDA are each relaxed again in that functional, on its own lattice, and HSE06's are single points on the r²SCAN+rVV10 structures. Energies, gaps and charges are taken on four k-points that include Γ, after a search for lower electronic states, which also tries spin in the main method, and in the others if the gap is narrow. A gap is between the last filled and the first empty level there, a defect's included. The smooth cutoff is centred at 570 eV, or 510 eV in HSE06. The cell's size and c/a are free, and it keeps its hexagonal or cubic shape. The cations are in one fixed quasi-random arrangement. Coordinations are Hoppe's effective ones, with their weighted bond lengths. PET-MAD tried each compensating vacancy or guest anion on each site in turn, separately in each stress-free phase. The layered structure is the wurtzite's own cell, relaxed with each column's mean buckling held at zero, so it needn't be a minimum. Rock salt and zinc blende have a quasi-random arrangement of their own. Two cells' levels are lined up by the mean electrostatic potential at their N atoms. There is no vibrational, surface or interface energy.", "known_errors": ["The checks against measurements give mean differences, for r²SCAN+rVV10 unless another method is named. Our marks were set beforehand. A value's is in brackets, and changes between compositions or stresses have to be within 50% of their size, with 80% going the right way.", "The lattice constant a, against AlScN and GaScN films: 0.8% off on 13 values (mark 1%); the changes are 31% off; 9 of 9 go the right way. This met our marks.", "The ratio c/a, against AlScN, AlBN, GaScN and ZnMgO films: 0.9% off on 20 values (mark 1.5%); the changes are 33% off; 12 of 12 go the right way. This met our marks.", "The HSE06 gap, against AlScN, AlBN, AlYN and ZnMgO films: 12% off on 13 values (mark 10%); the changes are 39% off; 7 of 8 go the right way. This missed our marks.", "The dopant's share past which rock salt is lower than wurtzite, against where it first appears in films: 33% off on 4 values (mark 25%). This missed our marks. It's 49% against 35 to 40% in AlScN, 37% against 58% in ZnMgO, and 19% against 30% in AlCrN.", "Other dopants weren't checked, nor the effects of vacancies or strain.", "VASP's r²SCAN+rVV10 differs by 1% on 7 energies (of 339 meV per formula unit on average).", "In undoped crystals, on 33 energies (of 350 meV per formula unit on average), the differences from the RPA are 3% for r²SCAN+rVV10, 5% for r²SCAN, 9% for PBEsol, 6% for LDA and 4% for HSE06.", "A doped cell's stress-free phases are searched twice, the second time harder. So a lower form may remain.", "Another quasi-random arrangement of the dopants changed 36 energies between phases by 5% on average, and 27 meV per formula unit at most."], "energy_over_the_wurtzite_phase_meV_per_formula_unit": {"layered hexagonal (held flat)": {"r²SCAN+rVV10": 79.5, "r²SCAN": 89.8, "PBEsol": 62.8, "LDA": 55.1, "HSE06": 84.6, "methods_agree_on_the_sign": "yes"}, "rock salt": {"r²SCAN+rVV10": 134.6, "r²SCAN": 173.0, "PBEsol": 73.5, "LDA": 55.5, "HSE06": 140.3, "methods_agree_on_the_sign": "yes"}, "zinc blende": {"r²SCAN+rVV10": 106.0, "r²SCAN": 105.8, "PBEsol": 98.7, "LDA": 101.0, "HSE06": 110.1, "methods_agree_on_the_sign": "yes"}}, "lowest_of_these": {"r²SCAN+rVV10": "wurtzite", "r²SCAN": "wurtzite", "PBEsol": "wurtzite", "LDA": "wurtzite", "HSE06": "wurtzite"}, "changes": {"from": "AlN, stress-free", "the layered hexagonal (held flat) phase's energy over the wurtzite phase's, in meV per formula unit": {"r²SCAN+rVV10": -137.9, "r²SCAN": -137.6, "PBEsol": -121.9, "LDA": -126.1, "HSE06": -131.3, "methods_agree_on_the_sign": "yes"}, "the rock salt phase's energy over the wurtzite phase's, in meV per formula unit": {"r²SCAN+rVV10": -166.3, "r²SCAN": -169.2, "PBEsol": -135.2, "LDA": -138.5, "HSE06": -150.1, "methods_agree_on_the_sign": "yes"}, "the zinc blende phase's energy over the wurtzite phase's, in meV per formula unit": {"r²SCAN+rVV10": 58.1, "r²SCAN": 57.5, "PBEsol": 54.2, "LDA": 55.9, "HSE06": 57.8, "methods_agree_on_the_sign": "yes"}, "the wurtzite phase's gap, in eV": {"r²SCAN+rVV10": -3.57, "r²SCAN": -3.5, "PBEsol": -3.14, "LDA": -3.4, "HSE06": -3.64, "methods_agree_on_the_sign": "yes"}, "the wurtzite phase's last filled and first empty levels, in eV": {"HSE06": [0.25, -3.39]}}, "phases": {"wurtzite": {"search": "PET-MAD relaxed 211 starts, of which 208 kept this phase, and r²SCAN+rVV10 refined 7.", "r²SCAN+rVV10": {"a_A": 3.176, "c_A": 4.997, "c_over_a": 1.573, "mean_u": 0.3933, "least_and_most_buckling_of_a_column_A": [0.05, 0.72], "volume_per_cation_site_A3": 21.83, "by_element": {"Al": {"coordination": 3.9, "bond_A": 1.886, "bader_charge_e": 2.49}, "Mg": {"coordination": 3.2, "bond_A": 2.011, "bader_charge_e": 1.67}, "N": {"coordination": 3.9, "bond_A": 1.901, "bader_charge_e": -2.49}}}, "r²SCAN": {"a_A": 3.18, "c_A": 5.008}, "PBEsol": {"a_A": 3.186, "c_A": 5.007}, "LDA": {"a_A": 3.16, "c_A": 4.965}, "gap_eV": {"r²SCAN+rVV10": 1.32, "r²SCAN": 1.4, "PBEsol": 0.97, "LDA": 1.02, "HSE06": 1.99}, "lowest_sites_found": [{"what": "anion vacancy", "bonded_sites": ["Al", "Mg", "Mg", "Mg"], "nearest_dopant_A": 1.9, "nearest_vacancy_A": 5.5}, {"what": "anion vacancy", "bonded_sites": ["Al", "Al", "Mg", "Mg"], "nearest_dopant_A": 1.9, "nearest_vacancy_A": 5.5}, {"what": "anion vacancy", "bonded_sites": ["Al", "Al", "Mg", "Mg"], "nearest_dopant_A": 1.9, "nearest_vacancy_A": 5.5}]}, "layered hexagonal (held flat)": {"r²SCAN+rVV10": {"a_A": 3.353, "c_A": 4.167, "c_over_a": 1.243, "mean_u": 0.5, "least_and_most_buckling_of_a_column_A": [0.0, 0.0], "volume_per_cation_site_A3": 20.29, "by_element": {"Al": {"coordination": 4.4, "bond_A": 1.94, "bader_charge_e": 2.51}, "Mg": {"coordination": 4.1, "bond_A": 2.041, "bader_charge_e": 1.69}, "N": {"coordination": 4.6, "bond_A": 1.953, "bader_charge_e": -2.51}}}, "r²SCAN": {"a_A": 3.358, "c_A": 4.172}, "PBEsol": {"a_A": 3.363, "c_A": 4.178}, "LDA": {"a_A": 3.337, "c_A": 4.135}, "gap_eV": {"r²SCAN+rVV10": 0.84, "r²SCAN": 0.91, "PBEsol": 0.5, "LDA": 0.57, "HSE06": 1.46}, "last_filled_and_first_empty_levels'_shifts_from_the_wurtzite_phase_eV": {"HSE06": [0.78, 0.24]}}, "rock salt": {"search": "PET-MAD relaxed 211 starts, of which 211 kept this phase, and r²SCAN+rVV10 refined 13.", "r²SCAN+rVV10": {"a_A": 4.105, "volume_per_cation_site_A3": 17.3, "by_element": {"Al": {"coordination": 5.4, "bond_A": 2.008, "bader_charge_e": 2.52}, "Mg": {"coordination": 5.5, "bond_A": 2.114, "bader_charge_e": 1.71}, "N": {"coordination": 5.6, "bond_A": 2.021, "bader_charge_e": -2.53}}}, "r²SCAN": {"a_A": 4.111}, "PBEsol": {"a_A": 4.116}, "LDA": {"a_A": 4.079}, "gap_eV": {"r²SCAN+rVV10": 2.14, "r²SCAN": 2.19, "PBEsol": 1.63, "LDA": 1.68, "HSE06": 2.78}, "last_filled_and_first_empty_levels'_shifts_from_the_wurtzite_phase_eV": {"HSE06": [0.65, 1.44]}, "lowest_sites_found": [{"what": "anion vacancy", "bonded_sites": ["Al", "Al", "Al", "Al", "Mg", "Mg"], "nearest_dopant_A": 2.1, "nearest_vacancy_A": 2.9}, {"what": "anion vacancy", "bonded_sites": ["Al", "Al", "Al", "Al", "Al", "Mg"], "nearest_dopant_A": 2.1, "nearest_vacancy_A": 2.9}, {"what": "anion vacancy", "bonded_sites": ["Al", "Al", "Al", "Al", "Al", "Mg"], "nearest_dopant_A": 2.1, "nearest_vacancy_A": 2.9}]}, "zinc blende": {"search": "PET-MAD relaxed 211 starts, of which 211 kept this phase, and r²SCAN+rVV10 refined 16.", "r²SCAN+rVV10": {"a_A": 4.451, "volume_per_cation_site_A3": 22.05, "by_element": {"Al": {"coordination": 3.8, "bond_A": 1.885, "bader_charge_e": 2.48}, "Mg": {"coordination": 3.3, "bond_A": 2.006, "bader_charge_e": 1.66}, "N": {"coordination": 3.9, "bond_A": 1.899, "bader_charge_e": -2.48}}}, "r²SCAN": {"a_A": 4.458}, "PBEsol": {"a_A": 4.463}, "LDA": {"a_A": 4.426}, "gap_eV": {"r²SCAN+rVV10": 1.38, "r²SCAN": 1.46, "PBEsol": 1.03, "LDA": 1.1, "HSE06": 2.07}, "last_filled_and_first_empty_levels'_shifts_from_the_wurtzite_phase_eV": {"HSE06": [0.09, 0.16]}, "lowest_sites_found": [{"what": "anion vacancy", "bonded_sites": ["Al", "Al", "Mg", "Mg"], "nearest_dopant_A": 1.9, "nearest_vacancy_A": 4.5}, {"what": "anion vacancy", "bonded_sites": ["Al", "Al", "Mg", "Mg"], "nearest_dopant_A": 1.9, "nearest_vacancy_A": 7.0}, {"what": "anion vacancy", "bonded_sites": ["Al", "Al", "Mg", "Mg"], "nearest_dopant_A": 1.9, "nearest_vacancy_A": 4.5}]}}, "r²SCAN+rVV10_structure_of_the_wurtzite_phase": {"cell_A": [[9.529, 0.0, 0.0], [0.0, 11.003, 0.0], [0.0, 0.0, 9.994]], "fractional_positions": {"Al": "0.0011 0.9961 0.9997; 0.1667 0.2482 0.0031; 0.9982 0.1633 0.2497; 0.1590 0.4134 0.2516; 0.9996 0.9989 0.5008; 0.1635 0.2518 0.4981; 0.9982 0.1620 0.7514; 0.1316 0.3971 0.7661; 0.9994 0.5048 0.0038; 0.1622 0.7500 0.0058; 0.0036 0.6705 0.2520; 0.1616 0.9154 0.2537; 0.9994 0.5024 0.5025; 0.1622 0.7541 0.5045; 0.0012 0.6709 0.7538; 0.1625 0.9179 0.7525; 0.5023 0.2537 0.0016; 0.3287 0.1654 0.2530; 0.4706 0.3891 0.2697; 0.5032 0.2437 0.5026; 0.3353 0.1625 0.7546; 0.3323 0.4952 0.0118; 0.5016 0.7120 0.0161; 0.5002 0.9220 0.2630; 0.5041 0.7453 0.5080; 0.5039 0.9262 0.6764; 0.8344 0.2511 0.9999; 0.6706 0.1643 0.2540; 0.6806 0.0027 0.4935; 0.8353 0.2492 0.5036; 0.6684 0.1654 0.7510; 0.8402 0.4138 0.7417; 0.6712 0.4992 0.9258; 0.8408 0.7520 0.0038; 0.8395 0.9173 0.2521; 0.6707 0.5007 0.5123; 0.8385 0.7496 0.5039; 0.6739 0.6802 0.7486; 0.8377 0.9172 0.7511", "Mg": "0.3157 0.0084 0.0081; 0.3221 0.0058 0.4883; 0.5034 0.4008 0.7480; 0.3301 0.6757 0.2543; 0.3276 0.5028 0.4617; 0.3325 0.6979 0.7550; 0.6890 0.0122 0.0110; 0.8550 0.4060 0.2632; 0.6705 0.6958 0.2631", "N": "0.0002 0.0024 0.1898; 0.1630 0.2487 0.1915; 0.9984 0.1656 0.4422; 0.1488 0.4115 0.4400; 0.9998 0.0028 0.6914; 0.1669 0.2485 0.6923; 0.0015 0.1663 0.9412; 0.1669 0.4166 0.9443; 0.0093 0.5072 0.1888; 0.1565 0.7572 0.1905; 0.9996 0.6645 0.4440; 0.1504 0.9122 0.4395; 0.0049 0.5020 0.6946; 0.1510 0.7583 0.6914; 0.9999 0.6642 0.9417; 0.1579 0.9094 0.9400; 0.3333 0.0007 0.2124; 0.5029 0.2434 0.1925; 0.3326 0.1864 0.4374; 0.5154 0.4118 0.4477; 0.3328 0.9982 0.7068; 0.4995 0.2331 0.6871; 0.3354 0.1811 0.9423; 0.5006 0.4225 0.9531; 0.3340 0.4870 0.2046; 0.5005 0.7686 0.1829; 0.3340 0.6794 0.4646; 0.5132 0.9144 0.4629; 0.5163 0.7612 0.6978; 0.3310 0.6587 0.9551; 0.6673 0.9989 0.2110; 0.8322 0.2401 0.1876; 0.6715 0.1679 0.4435; 0.8319 0.4175 0.4640; 0.6765 0.0037 0.6896; 0.8363 0.2491 0.6940; 0.6661 0.1805 0.9374; 0.8405 0.4164 0.9383; 0.8468 0.7560 0.1899; 0.6699 0.6625 0.4595; 0.8376 0.9138 0.4430; 0.6742 0.5067 0.7145; 0.8386 0.7526 0.6935; 0.6721 0.6673 0.9441; 0.8419 0.9111 0.9378"}}, "run_times": ["one phase's search with PET-MAD, and its r²SCAN+rVV10 relaxations in our DFT code, 6 runs (93 atoms): 541 to 1,615 s each on 8 vCPUs (AMD EPYC 9755, Intel Xeon).", "one route's r²SCAN+rVV10 relaxations and elastic bands in our DFT code, with starts and steps from PET-MAD (93 atoms): 627 s on 8 vCPUs (AMD EPYC 9755).", "r²SCAN+rVV10 single points in our DFT code, with a search for lower electronic states and Bader charges (93 atoms): 548 s on 8 vCPUs (AMD EPYC 9755).", "the phases, bands and saddle relaxed again in r²SCAN, in our DFT code, with steps from PET-MAD (93 atoms): 512 s on 8 vCPUs (AMD EPYC 9755).", "r²SCAN single points in our DFT code, with a search for lower electronic states (93 atoms): 105 s on 8 vCPUs (AMD EPYC 9755).", "the phases, bands and saddle relaxed again in PBEsol, in our DFT code, with steps from PET-MAD (93 atoms): 357 s on 8 vCPUs (AMD EPYC 9755).", "PBEsol single points in our DFT code, with a search for lower electronic states (93 atoms): 238 s on 8 vCPUs (AMD EPYC 9755).", "the phases, bands and saddle relaxed again in LDA, in our DFT code, with steps from PET-MAD (93 atoms): 295 s on 8 vCPUs (AMD EPYC 9755).", "LDA single points in our DFT code, with a search for lower electronic states (93 atoms): 193 s on 8 vCPUs (AMD EPYC 9755).", "HSE06 single points in our DFT code, with a search for lower electronic states (93 atoms): 83 s on one H100."]}